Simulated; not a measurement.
{"formula": "Sr2CrMoO6", "space_group": "C2/m", "property": "surface energy and band edges", "of": {"face": "(2 0 -1)", "termination": "half a plane of Cr, with 2 O at 1.04 Å beneath it as cut"}, "method": {"name": "r²SCAN+U (U = 1 eV on Cr and 2.7 eV on Mo) on a slab, with HSE06 for the band edges that are marked so", "program": "dft", "known_error": "Magnets with a gap are untested, and on ten faces of other crystals ionisation energies were on average 0.8 eV too low in r²SCAN and 0.4 eV off in HSE06, and up to 1.7 and 1.1 too low. No slab in those tests had a U."}, "notes": ["Those differ slightly, which adds to the error of any difference between the runs, and can by itself fail a check.", "The slab was started in the crystal's magnetic order, and no other was tried at the face.", "The moments are sizes, for each element's outermost atoms, however deep those lie. Each is within a sphere whose radius is about 0.4 of its atom's shortest bond, so a change in that bond at the face changes the value by that alone.", "The cut leaves half of one plane on each side, and a face that ends in a whole plane can have very different values.", "The cut breaks 22.5 Sr–O (2.65 to 2.98 Å) and 11.3 Cr–O (1.96 to 1.97 Å) bonds per nm², for the two new faces together.", "The slab is bare and stoichiometric. A learned potential (PET-OMat) chose its cut and starting positions, from which r²SCAN+U relaxed it, with its middle held. A reconstruction may have been missed.", "The remaining notes are on the crystal's structure and ground state.", "The gap in r²SCAN+U may be too narrow, but a U on Mo or W can also open a gap in a crystal that is really a metal.", "r²SCAN+U can choose the wrong magnetic order, or give one to a crystal that really has none.", "With a U, an order of the d orbitals can distort a crystal far more than it really does."], "caution": "Some of these results are doubtful; see the notes after them.", "structure": {"cell": {"a": 9.513, "b": 5.594, "c": 5.608, "beta": 126.12}, "sites": [["Sr", "4i", 0.2501, 0, 0.7479], ["Cr", "2a", 0, 0, 0], ["Mo", "2d", 0, 0.5, 0.5], ["O", "4i", 0.2541, 0, 0.2198], ["O", "8j", 0.0184, 0.2486, 0.2666]], "relaxed_in": "r²SCAN+U (U = 1 eV on Cr and 2.7 eV on Mo)", "starting_structure": "a calculated one from the Open Quantum Materials Database", "slab": {"atoms": 100, "thickness_A": 22.7, "surface_cell": {"a": 5.59, "b": 9.51, "gamma": 90.0}}}, "values": {"surface_energy_J_per_m2": 1.54, "ionisation_energy_eV": 3.15, "electron_affinity_eV": 2.37, "ionisation_energy_hse06_eV": 3.15, "electron_affinity_hse06_eV": 1.98, "gap_at_face_eV": 0.78, "tensile_surface_stress_averaged_over_directions_N_per_m": -1.8, "outer_atoms_move_out_from_slab_middle_A": {"Cr": -0.35}, "moment_within_spheres_of_topmost_atoms_μB": {"Cr": 2.05, "Mo": 0.43}, "their_moment_within_spheres_in_the_crystal_μB": {"Cr": 2.31, "Mo": 0.51}}, "ground_state": {"method": "r²SCAN+U", "program": "dft", "energy_above_hull_meV_per_atom": 0, "magnetic_order": "antiferromagnetic"}, "notes_on_the_results": {"notes": ["In HSE06 the crystal and the slab may have their open shells in different states, so its band edges are less sure.", "The surface stress isn't converged with thickness: a thinner slab gives -1.5 N/m.", "In the slab's middle, the orbitals that have a U started from the crystal's own filling. Near its faces they went on from a thinner slab's, which had started from that too. The free atoms were slightly shaken. Some or all of the outer Cr and Mo ions ended in another filling than the crystal's. The outer ions' other fillings weren't searched, and one may lie lower.", "Another cut of this face, which the learned potential puts about as low or lower, wasn't calculated to the end or failed a check.", "The remaining notes are on the crystal's structure and ground state.", "The crystal's relaxation began in space group Fm-3m with 10 atoms in the primitive cell, and didn't keep that symmetry."]}, "run_times": {"this_property": ["The learned potential PET-OMat, first guess at the structure, which DFT may not use (20 atoms): 8 s on 4 vCPUs (Intel Xeon).", "The learned potential PET-OMat, screening and relaxations of candidate slabs, 4 runs: from 1.9 min (at most 96 atoms, 1 face) to 13 min (at most 200 atoms, 3 faces) on 16 vCPUs (AMD EPYC), summing to 21 min.", "r²SCAN+U relaxation in a fixed cell, 12 runs (spin-polarised): from 81 s (20 atoms, 144 k-points, 5 steps) to 15 min (100 atoms, 12 k-points, cell with vacuum, 9 steps) on 16 vCPUs (AMD EPYC), summing to 72 min.", "r²SCAN+U relaxation in a fixed cell (100 atoms, 28 k-points, spin-polarised, cell with vacuum, 8 steps): 15 min on 32 vCPUs (AMD EPYC).", "r²SCAN+U single point, 20 runs (spin-polarised): from 15 s (20 atoms, 144 k-points) to 23 min (100 atoms, 18 k-points, cell with vacuum) on 16 vCPUs (AMD EPYC), summing to 96 min.", "r²SCAN+U single point, 2 runs (100 atoms, 60 k-points, spin-polarised, cell with vacuum): 16 to 20 min each on 32 vCPUs (AMD EPYC).", "r²SCAN+U single point with band energies, 4 runs (spin-polarised): from 11 s (20 atoms, 80 k-points, bands at 1 k-point) to 12 min (100 atoms, 18 k-points, bands at 22 k-points, cell with vacuum) on 16 vCPUs (AMD EPYC), summing to 31 min.", "r²SCAN+U single point with band energies (20 atoms, 36 k-points, bands at 1 k-point, spin-polarised): 19 s on 4 vCPUs (AMD EPYC).", "HSE06 single point with band energies (20 atoms, 36 k-points, bands at 2 k-points, spin-polarised): 58 s on 16 vCPUs (AMD EPYC).", "PBEsol+U single point, 2 runs (20 atoms, 12 k-points, spin-polarised): 9 s each on 4 vCPUs (AMD EPYC).", "PBEsol+U search for the lowest filling of the orbitals (20 atoms, 12 k-points, spin-polarised, light settings): 34 s on 4 vCPUs (AMD EPYC).", "HSE06 single point with band energies (20 atoms, 36 k-points, bands at 2 k-points, spin-polarised): 3.8 min on 16 vCPUs (AMD EPYC).", "HSE06 single point, unfinished (80 atoms, 6 k-points, spin-polarised, cell with vacuum): 5.0 h on 32 vCPUs (AMD EPYC).", "HSE06 single point, unfinished, 2 runs (60 atoms, spin-polarised, cell with vacuum): 7.1 h (12 k-points) and 20 h (6 k-points) on 16 vCPUs (AMD EPYC).", "r²SCAN+U relaxation in a fixed cell (20 atoms, 900 k-points, spin-polarised, 4 steps): 57 min on 16 vCPUs (AMD EPYC).", "HSE06 single point (60 atoms, 6 k-points, spin-polarised, cell with vacuum): 74 min on 16 vCPUs (AMD EPYC).", "Together these used 715 vCPU-hours.", "These runs were for 6 cuts of its faces together."]}}